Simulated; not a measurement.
{"formula": "Tl2Hg3Se4", "space_group": "C2/c", "property": "relaxed structure and ground state", "method": {"name": "r²SCAN0", "program": "dft", "in_general": "The crystal is relaxed with density functional theory in a plane-wave PAW code, using r²SCAN0, a hybrid of r²SCAN with a quarter of exact exchange, with spin. DFT starts from a learned potential's guess (PET-MAD or PET-OMat) where that lies near the starting structure, and from the starting structure too where the guess goes far. A few collinear magnetic orders are tried wherever a moment survives, and the relaxation keeps the starting symmetry unless such an order lowers it. All this is at 0 K, for perfectly ordered crystals, without zero-point energy, spin–orbit coupling, a Hubbard U or long-range dispersion forces. Here r²SCAN relaxes each crystal first and searches its magnetic orders. r²SCAN0 then relaxes it again on a coarser k-mesh, and its energy is corrected to the usual mesh by the change that r²SCAN shows between the two. In HSE06, where we tested it, that leaves an error of about 2 meV per atom in an insulator, and up to 20 in a metal. Where both functionals give a crystal no moments and a gap of over 0.15 eV, and r²SCAN shows that the coarser mesh displaces its structure, that is corrected in the same way.", "caveats": ["Spin–orbit coupling, which is left out, may narrow this gap. In our tests on 202 insulators with thallium, pooled over methods from PBE and r²SCAN to hybrids and G₀W₀, it took 0.15 eV off the gap in the median, and up to 1.0."]}, "values": {"volume_Å3_per_atom": 29.38, "density_g_per_cm3": 8.33, "formation_energy_eV_per_atom": -0.415, "band_gap_eV": 2.84, "least_direct_gap_eV": 3.07, "magnetic_order": "none"}, "structure": {"cell": {"a": 12.275, "b": 6.923, "c": 13.715, "beta": 114.87}, "sites": [["Tl", "8f", 0.1786, 0.0831, 0.0557], ["Hg", "4e", 0, 0.1261, 0.25], ["Hg", "8f", 0.0556, 0.3861, 0.6517], ["Se", "8f", 0.0891, 0.3491, 0.4255], ["Se", "8f", 0.1769, 0.1097, 0.7537]], "relaxed_in": "r²SCAN0", "starting_structure": "a measured one from the Crystallography Open Database", "before_relaxation": {"space_group": "C2/c", "cell": {"a": 11.977, "b": 6.926, "c": 13.203, "beta": 116.36}, "sites": [["Tl", "8f", 0.1648, 0.0865, 0.0456], ["Hg", "4e", 0, 0.1338, 0.25], ["Hg", "8f", 0.0625, 0.3835, 0.6529], ["Se", "8f", 0.0972, 0.3621, 0.4309], ["Se", "8f", 0.1828, 0.1018, 0.7631]]}}, "measured": ["Measured at an unlisted temperature: a = 11.977 Å, b = 6.926 Å, c = 13.203 Å and β = 116.36° (Johnsen et al., Chemistry of Materials, 2011; COD 4000818). The relaxed volume is 7.8% larger. In the measured cell, the relaxed fractional coordinates put every atom within 0.17 Å of its measured place."], "notes_on_the_results": {"notes": ["Relaxed Tl₂Hg₃Se₄: space group C2/c, 18 atoms in the primitive cell, 29.38 Å³ per atom, 8.33 g/cm³", "Neighbours: Tl has 4 Se at 3.03 to 3.42 Å and 1 Tl at 3.61 Å [TlSe₄, all to one side, with angles of 71 to 160°; 1 more Se at 3.87 Å]. Hg1 has 4 Se (2 at 2.68 and 2 at 2.70 Å) [HgSe₄ tetrahedron, angles 106 to 113°]. Hg2 has 4 Se (2 at 2.46 to 2.47 and 2 at 3.31 to 3.36 Å, the nearest two 168° apart) [HgSe₄, with angles of 83 to 168°]. Se1 has 3 Hg (1 at 2.46, 1 at 2.68 and 1 at 3.31 Å, the nearest two 95° apart) and 2 Tl at 3.19 and 3.42 Å. Se2 has 3 Hg (1 at 2.47, 1 at 2.70 and 1 at 3.36 Å, the nearest two 100° apart) and 2 Tl at 3.03 and 3.26 Å. The shortest Hg–Hg distance is 3.50 Å and Tl–Hg 3.73 Å.", "Formation energy: −0.415 eV per atom, from hcp Tl (space group P6_3/mmc), bcc Hg (space group Im-3m; r²SCAN0 puts this form 18 meV per atom lower than α-Hg) and trigonal Se (space group P3_121).", "Magnetism: no moments.", "r²SCAN had relaxed the crystal to 29.29 Å³ per atom.", "Band gap (r²SCAN0): 2.84 eV, indirect, from the zone-boundary point k = (0.5, 0.5, 0) to Γ. The least direct gap is 3.07 eV, at Γ. Spin–orbit coupling, which is left out, may narrow this gap. In our tests on 202 insulators with thallium, pooled over methods from PBE and r²SCAN to hybrids and G₀W₀, it took 0.15 eV off the gap in the median, and up to 1.0. On this structure r²SCAN's gap is 1.57 eV, and its least direct gap is 1.72 eV. Here k is in the reciprocal axes of the conventional cell."]}, "run_times": {"this_calculation": ["r²SCAN single point, 2 runs (18 atoms): 10 s (15 k-points) and 29 s (25 k-points, spin-polarised) on 4 vCPUs (AMD EPYC).", "r²SCAN single point (18 atoms, 81 k-points): 22 s on 16 vCPUs (Intel Xeon).", "r²SCAN relaxation, 2 runs (18 atoms): 12 s (81 k-points, 2 steps) and 27 s (25 k-points, 8 steps) on 16 vCPUs.", "r²SCAN0 relaxation (18 atoms, 15 k-points, 8 steps): 2.3 min on 16 vCPUs (AMD EPYC).", "r²SCAN single point with band energies (18 atoms, 24 k-points, bands at 55 k-points): 14 s on 16 vCPUs (AMD EPYC).", "r²SCAN single point with band energies (18 atoms, 24 k-points, bands at 12 k-points): 15 s on 4 vCPUs (AMD EPYC).", "r²SCAN0 single point with band energies (18 atoms, 24 k-points, bands at 1 k-point): 45 s on 32 vCPUs (AMD EPYC).", "Together these used 85 vCPU-minutes."]}}